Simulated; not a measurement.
{"formula": "YB2", "space_group": "P6/mmm", "property": "relaxed structure and ground state", "method": {"name": "revPBE+D3", "program": "dft", "in_general": "The crystal is relaxed with density functional theory in a plane-wave PAW code, using revPBE+D3, with spin. That is revPBE, a GGA functional, with the D3(BJ) correction for dispersion forces. DFT starts from a learned potential's guess (PET-MAD or PET-OMat) where that lies near the starting structure, and from the starting structure too where the guess goes far. A few collinear magnetic orders are tried wherever a moment survives, and the relaxation keeps the starting symmetry unless such an order lowers it. All this is at 0 K, for perfectly ordered crystals, without zero-point energy, spin–orbit coupling or a Hubbard U."}, "structure": {"cell": {"a": 3.253, "c": 3.825}, "sites": [["Y", "1a", 0, 0, 0], ["B", "2d", "1/3", "2/3", 0.5]], "relaxed_in": "revPBE+D3", "starting_structure": "a measured one from the Crystallography Open Database", "before_relaxation": {"space_group": "P6/mmm", "cell": {"a": 3.304, "c": 3.846}, "sites": [["Y", "1a", 0, 0, 0], ["B", "2d", "1/3", "2/3", 0.5]]}}, "values": {"volume_Å3_per_atom": 11.68, "density_g_per_cm3": 5.24, "formation_energy_eV_per_atom": -0.679, "band_gap_eV": 0.0, "magnetic_order": "none"}, "measured": ["Measured at an unlisted temperature: a = 3.304 Å and c = 3.846 Å (High Temperatures-High Pressures 22, 453, 1990; COD 1510853). The relaxed volume is 3.6% smaller."], "notes_on_the_results": {"notes": ["Relaxed YB₂: space group P6/mmm, 3 atoms in the primitive cell, 11.68 Å³ per atom, 5.24 g/cm³", "Neighbours: Y has 12 B at 2.68 Å and 6 Y at 3.25 Å. B has 3 B at 1.88 Å and 6 Y at 2.68 Å.", "Formation energy: −0.679 eV per atom, from hcp Y (space group P6_3/mmc) and α-rhombohedral B (space group R-3m).", "Magnetism: no moments. No lower state came from starting with parallel spins.", "Band gap (revPBE+D3): none, so it is a metal. The density of states at the Fermi level, averaged over about 0.1 eV, is 0.32 per eV per atom."]}, "run_times": {"this_calculation": ["revPBE+D3 single point, 4 runs (3 atoms): from 2 s (294 k-points, spin-polarised) to 5 s (1,089 k-points, spin-polarised, light settings) on 4 vCPUs, summing to 12 s.", "revPBE+D3 relaxation, 2 runs (3 atoms): 4 s (1,210 k-points, 6 steps) and 10 s (6,800 k-points, 5 steps) on 4 vCPUs.", "revPBE+D3 single point with band energies (3 atoms, 1,440 k-points, bands at 414 k-points): 3 s on 4 vCPUs (AMD EPYC).", "s-dftd3, D3 dispersion energies at several volumes (3 atoms): 1 s on 4 vCPUs (Intel Xeon).", "Together these used 2.0 vCPU-minutes."]}}